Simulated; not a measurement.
{"material": "amorphous SiO₂/largely crystalline HfO₂ with an oxide layer of 50% Gd and 50% P", "family": "dipole layers between amorphous silica and largely crystalline hafnia", "design": {"dopant": "P", "codopant": "Gd", "share": 50}, "added_cations_1e14_per_cm2": {"Gd": 3.63, "P": 3.63}, "method": "Learned potentials made this structure. NEP89 quenched the two films, and PET-MAD relaxed them, and then, with every mass set to 25 u, melted the middle of the stack at 5000 K, held it at 3200 K for 4.5 ps, cooled it to 1400 K in 9 ps and then to 100 K, and relaxed it. r²SCAN in VASP at 420 eV (PAW, Γ point, dipole correction) then relaxed it for up to 12 steps, towards 0.12 eV/Å. Atoms tagged 0 stayed where the potentials put them, and those tagged 2 moved as one body. A threshold shift is the vacuum step of a blank, which is the same stack with a layer of HfO₂, less this stack's. The learned potential is poor for open 4f shells, so it melted Y in place of Gd, and only the DFT relaxation tells the two apart. There Gd is trivalent, with its 4f electrons held in the core, so their levels are left out of the gap. In trials with P alone, no chain of bonds joined the silica to the hafnia in 3 of 16 cells. The shift of such a cell is that of two separate faces with the oxide between them, and not of a bonded gate stack. Our DFT code has no PAW file of Eu, Gd or Yb with 4f in the core, so VASP calculated these cells. The undoped ones are our DFT code's.", "check_against_measurements": "This method missed its check: for six elements, differences between mean shifts were 0.32 V off, where 0.25 was allowed and predicting no change gives 0.44. That supports a large change's direction, and not its size. The other quantities are unchecked. Measured with Gd alone, in other stacks: about −0.35 V from a cap of unknown dose, though +0.11 V without the gate's silicon overlayer (Caraveo-Frescas et al., Applied Physics Letters, 2012). No measured shift was compared for P.", "limits": "There is no silicon channel, gate metal or fixed charge, and the layer was put at the interface by hand. The potentials have no explicit long-range electrostatics. PET-MAD's energies favour large dipoles more than r²SCAN's do, so it probably exaggerates differences between layers. The slab's free faces can set its gap. The melt's height is fixed by an assumed volume for each oxide, which the added thickness mostly repeats.", "note": "This is one small glass. Its step scatters from glass to glass by 0.6 to 1.2 V, depending on the layer, so only the mean of many is a prediction. A state's shares are of its weight inside VASP's PAW spheres, and another division would give other shares.", "zero_of_the_shifts": "The blank only adds HfO₂ to HfO₂, which should shift nothing, yet its vacuum step lies 0.26 ± 0.05 V from that of the stack with no layer, for an unknown cause. So the zero of these shifts is unsure by about that much, and those from the blank were mostly more negative than the measured ones.", "threshold_shift_of_all_cells_V": {"mean": -0.364, "standard_error": 0.089, "cells": 127, "mean_from_the_stack_with_no_layer": -0.092}, "r2SCAN": {"vacuum_step_hafnia_less_silica_eV": -1.78, "slab_gap_eV": 3.274, "highest_filled_state_shares": {"O": 0.97, "Si": 0.02, "Hf": 0.0, "P": 0.0, "Gd": 0.02}, "lowest_empty_state_shares": {"O": 0.23, "Si": 0.0, "Hf": 0.77, "P": 0.0, "Gd": 0.0}, "threshold_shift_V": 0.397, "largest_force_left_eV_per_angstrom": 0.375, "dopants": {"Gd": {"effective_coordination_number": 4.47, "oxygen_bond_angstrom": 2.244, "share_of_its_oxygens_on_Si": 0.44, "share_of_its_oxygens_on_Hf": 0.22}, "P": {"effective_coordination_number": 3.96, "oxygen_bond_angstrom": 1.534, "share_of_its_oxygens_on_Si": 0.12, "share_of_its_oxygens_on_Hf": 0.5}}, "Si_O_Si_bridges": 43, "oxygens_on_one_Si": 9, "O_O_bonds": 0}, "structure_from_the_learned_potentials": {"cell_angstrom": [10.5, 10.5, 30.0], "elements": "O O O O O O O O Si O Si O O O Si O Si O O Si O Si O O Si Si Si O O O Si O O O Si O Si O O O Si O O O O O O O O Si Si Si Si O Si O O O O Si O O Si O Si O Si O O O Si Si Hf O O Hf Hf O O O O Hf O O O O O Hf O Hf O O O O Hf O O Hf O Hf O Hf O O O O O O Hf O O O O Hf Hf Hf O Hf O O Hf O O O Hf O Hf O O O Hf Hf O O Hf O Hf O O O Hf O Hf O P Gd O O O Gd O O O Gd O P O P P O O Gd O O O O O O", "tags": "001010101101101100101000000111100101010101101000101000101111001110101011212122221212212111121121211212122211222212112122112122122122112111121211111111111111111111111111", "positions_angstrom": [[5.346, 7.885, 5.674], [6.791, 5.822, 6.075], [8.347, 9.687, 10.332], [0.037, 2.566, 6.89], [4.677, 5.19, 10.938], [3.437, 4.273, 8.309], [8.007, 1.726, 13.186], [1.665, 0.792, 5.922], [4.344, 8.154, 11.806], [7.216, 1.422, 10.623], [1.586, 2.216, 6.684], [6.917, 4.547, 9.708], [0.548, 7.874, 11.66], [2.336, 8.826, 7.421], [8.258, 0.645, 9.633], [1.72, 2.743, 10.204], [7.77, 0.373, 6.523], [4.191, 5.452, 6.051], [6.141, 3.296, 11.901], [1.474, 7.513, 7.897], [5.629, 0.927, 12.865], [8.383, 5.905, 6.344], [7.542, 0.557, 8.119], [5.347, 9.317, 7.871], [9.937, 8.491, 6.134], [5.214, 8.133, 8.985], [2.143, 9.734, 6.06], [10.243, 3.111, 11.741], [4.973, 6.93, 12.899], [4.178, 8.377, 10.189], [7.43, 8.502, 10.969], [5.153, 6.782, 8.07], [8.458, 3.424, 8.21], [0.822, 0.72, 11.765], [2.932, 2.97, 9.124], [3.876, 9.365, 12.784], [5.375, 6.476, 6.473], [8.139, 7.47, 11.888], [8.534, 5.994, 7.97], [3.007, 6.972, 11.779], [9.028, 3.075, 6.712], [8.11, 0.467, 15.398], [9.516, 5.08, 10.251], [8.937, 9.77, 6.224], [1.291, 5.285, 11.238], [9.098, 7.178, 5.598], [3.725, 9.862, 5.619], [1.899, 6.135, 7.117], [9.755, 1.358, 9.748], [8.52, 4.809, 9.08], [4.018, 5.681, 12.309], [2.922, 4.879, 6.878], [5.168, 9.394, 6.242], [10.449, 7.977, 7.589], [5.412, 9.875, 13.195], [0.84, 8.941, 5.355], [6.643, 7.902, 9.698], [3.47, 4.68, 13.36], [5.792, 9.218, 14.575], [0.396, 1.955, 10.807], [6.382, 10.398, 5.809], [2.355, 1.893, 8.071], [1.514, 6.866, 10.976], [4.451, 2.835, 9.887], [6.764, 1.834, 12.121], [8.192, 1.866, 6.015], [1.063, 0.578, 13.378], [2.261, 3.598, 6.087], [1.762, 7.197, 9.428], [8.988, 4.465, 5.86], [10.29, 4.736, 11.672], [5.607, 3.925, 10.464], [3.948, 2.727, 24.219], [10.431, 9.595, 17.077], [2.659, 4.48, 24.589], [6.155, 2.911, 20.081], [1.282, 4.479, 23.12], [0.16, 9.73, 22.823], [7.94, 6.223, 22.629], [7.934, 9.724, 22.628], [9.803, 5.476, 12.966], [3.944, 9.727, 24.22], [4.269, 9.525, 19.476], [5.413, 6.228, 22.822], [5.098, 7.978, 24.64], [6.746, 4.628, 20.959], [2.686, 9.728, 22.637], [7.813, 1.085, 17.274], [0.878, 2.839, 18.822], [1.146, 6.014, 19.703], [2.148, 0.463, 16.578], [7.904, 7.976, 24.581], [6.368, 0.947, 20.836], [7.845, 8.157, 19.942], [1.281, 7.98, 23.121], [8.329, 10.326, 18.852], [2.653, 0.978, 24.591], [2.493, 9.887, 20.429], [2.18, 7.864, 20.875], [3.95, 6.227, 24.217], [1.538, 1.038, 21.11], [6.533, 4.479, 23.114], [1.405, 4.502, 15.766], [10.345, 7.98, 24.645], [5.1, 4.478, 24.642], [2.656, 7.98, 24.593], [3.252, 5.915, 19.523], [9.658, 4.924, 19.738], [9.193, 9.727, 24.212], [2.69, 6.231, 22.636], [0.162, 2.73, 22.823], [5.409, 9.73, 22.824], [6.038, 0.172, 17.988], [9.195, 2.729, 24.213], [4.031, 0.13, 17.549], [2.325, 2.736, 20.386], [5.096, 0.979, 24.644], [3.967, 6.833, 21.0], [7.903, 0.98, 24.577], [10.343, 0.979, 24.641], [9.54, 8.735, 18.744], [2.764, 0.994, 18.985], [7.906, 4.481, 24.59], [3.849, 8.949, 16.564], [6.526, 0.98, 23.112], [7.937, 2.737, 22.629], [6.406, 9.684, 19.854], [0.165, 6.231, 22.828], [10.347, 4.477, 24.643], [1.482, 4.498, 20.995], [1.28, 0.979, 23.119], [9.194, 6.227, 24.215], [0.828, 9.72, 19.349], [9.722, 1.836, 17.162], [6.529, 7.979, 23.111], [4.219, 3.014, 20.397], [9.51, 3.596, 18.221], [7.897, 2.63, 18.853], [5.646, 7.941, 20.998], [2.688, 2.726, 22.637], [8.202, 6.193, 20.409], [5.41, 2.73, 22.824], [0.832, 0.808, 17.945], [5.401, 3.367, 18.224], [1.401, 5.973, 16.132], [2.981, 3.234, 14.844], [4.825, 4.222, 15.885], [6.031, 9.045, 11.846], [4.345, 1.917, 16.447], [1.641, 8.903, 15.818], [6.758, 2.57, 16.313], [8.71, 4.947, 16.911], [10.154, 7.296, 20.104], [4.95, 7.391, 15.384], [8.778, 7.396, 17.416], [5.377, 3.09, 16.723], [10.172, 1.168, 14.153], [7.843, 6.183, 17.265], [8.741, 0.595, 14.01], [0.416, 6.912, 15.403], [1.053, 6.05, 17.685], [9.748, 7.64, 13.268], [8.69, 9.771, 13.313], [7.214, 5.869, 18.653], [2.236, 1.54, 13.859], [2.771, 6.674, 15.891], [6.754, 6.511, 16.258], [1.088, 9.536, 13.891]]}, "structure_after_r2SCAN": {"cell_angstrom": [10.5, 10.5, 30.0], "elements": "O O O O O O O O Si O Si O O O Si O Si O O Si O Si O O Si Si Si O O O Si O O O Si O Si O O O Si O O O O O O O O Si Si Si Si O Si O O O O Si O O Si O Si O Si O O O Si Si Hf O O Hf Hf O O O O Hf O O O O O Hf O Hf O O O O Hf O O Hf O Hf O Hf O O O O O O Hf O O O O Hf Hf Hf O Hf O O Hf O O O Hf O Hf O O O Hf Hf O O Hf O Hf O O O Hf O Hf O P Gd O O O Gd O O O Gd O P O P P O O Gd O O O O O O", "tags": "001010101101101100101000000111100101010101101000101000101111001110101011212122221212212111121121211212122211222212112122112122122122112111121211111111111111111111111111", "positions_angstrom": [[5.346, 7.885, 5.674], [6.791, 5.822, 6.075], [8.341, 9.774, 10.332], [0.037, 2.566, 6.89], [4.655, 5.295, 10.872], [3.437, 4.273, 8.309], [8.025, 1.904, 13.138], [1.665, 0.792, 5.922], [4.333, 8.3, 11.775], [7.214, 1.533, 10.594], [1.586, 2.216, 6.684], [6.891, 4.578, 9.644], [0.56, 8.011, 11.71], [2.336, 8.826, 7.421], [8.244, 0.723, 9.615], [1.642, 2.925, 10.116], [7.77, 0.373, 6.523], [4.191, 5.452, 6.051], [6.156, 3.46, 11.88], [1.474, 7.513, 7.897], [5.627, 1.116, 12.807], [8.383, 5.905, 6.344], [7.542, 0.557, 8.119], [5.347, 9.317, 7.871], [9.937, 8.491, 6.134], [5.214, 8.133, 8.985], [2.143, 9.734, 6.06], [10.175, 3.235, 11.685], [5.051, 7.096, 12.791], [4.168, 8.464, 10.16], [7.417, 8.601, 10.967], [5.153, 6.782, 8.07], [8.458, 3.424, 8.21], [0.852, 0.911, 11.658], [2.932, 2.97, 9.124], [3.904, 9.522, 12.766], [5.375, 6.476, 6.473], [8.116, 7.661, 11.989], [8.534, 5.994, 7.97], [3.007, 7.102, 11.793], [9.028, 3.075, 6.712], [8.286, 1.036, 15.472], [9.457, 5.197, 10.274], [8.937, 9.77, 6.224], [1.248, 5.407, 11.284], [9.098, 7.178, 5.598], [3.725, 9.862, 5.619], [1.899, 6.135, 7.117], [9.724, 1.454, 9.694], [8.52, 4.809, 9.08], [4.075, 5.838, 12.261], [2.922, 4.879, 6.878], [5.168, 9.394, 6.242], [10.449, 7.977, 7.589], [5.449, 10.059, 13.107], [0.84, 8.941, 5.355], [6.636, 7.916, 9.732], [3.563, 4.874, 13.357], [5.908, 9.452, 14.48], [0.344, 2.117, 10.717], [6.382, 10.398, 5.809], [2.355, 1.893, 8.071], [1.499, 6.979, 11.008], [4.428, 2.87, 9.925], [6.783, 2.001, 12.078], [8.192, 1.866, 6.015], [1.143, 0.953, 13.251], [2.261, 3.598, 6.087], [1.735, 7.242, 9.444], [8.988, 4.465, 5.86], [10.242, 4.864, 11.692], [5.579, 4.012, 10.428], [4.368, 3.803, 24.022], [10.898, 10.418, 16.91], [3.08, 5.556, 24.392], [6.584, 3.906, 19.91], [1.703, 5.555, 22.922], [0.581, 10.805, 22.626], [8.361, 7.298, 22.431], [8.355, 10.8, 22.431], [9.77, 5.6, 13.001], [4.365, 10.803, 24.023], [4.462, 10.134, 19.616], [5.834, 7.304, 22.624], [5.519, 9.053, 24.443], [7.131, 5.634, 20.778], [3.107, 10.803, 22.439], [8.138, 2.025, 17.189], [1.318, 3.667, 18.653], [1.568, 7.038, 19.64], [2.57, 1.356, 16.324], [8.325, 9.052, 24.384], [6.84, 1.981, 20.699], [8.231, 9.077, 19.646], [1.702, 9.056, 22.924], [8.667, 11.269, 18.708], [3.074, 2.053, 24.394], [2.661, 10.882, 20.29], [2.316, 8.9, 20.756], [4.371, 7.303, 24.02], [1.893, 2.109, 20.93], [6.954, 5.555, 22.917], [1.712, 5.056, 15.841], [10.766, 9.056, 24.447], [5.521, 5.554, 24.444], [3.077, 9.056, 24.395], [3.672, 7.086, 19.442], [10.037, 5.817, 19.689], [9.614, 10.803, 24.015], [3.111, 7.307, 22.438], [0.583, 3.805, 22.626], [5.83, 10.805, 22.627], [6.308, 1.068, 18.014], [9.616, 3.804, 24.016], [4.377, 0.888, 17.42], [2.733, 3.734, 20.208], [5.517, 2.054, 24.446], [4.344, 8.272, 20.731], [8.324, 2.056, 24.38], [10.764, 2.054, 24.444], [9.868, 9.654, 18.532], [3.108, 1.714, 18.785], [8.327, 5.556, 24.393], [4.149, 9.655, 16.606], [6.947, 2.055, 22.914], [8.357, 3.812, 22.432], [6.909, 10.676, 19.794], [0.586, 7.306, 22.631], [10.768, 5.553, 24.446], [1.933, 5.484, 20.803], [1.7, 2.055, 22.922], [9.615, 7.302, 24.018], [0.969, 10.798, 19.262], [10.053, 2.695, 17.05], [6.95, 9.055, 22.914], [4.627, 3.737, 20.106], [9.98, 4.482, 18.191], [8.291, 3.568, 18.732], [6.271, 8.969, 20.89], [3.109, 3.801, 22.44], [8.578, 7.141, 20.23], [5.831, 3.805, 22.626], [1.199, 1.664, 17.695], [5.866, 4.426, 18.052], [1.724, 6.54, 16.125], [3.077, 3.499, 14.884], [5.146, 5.097, 15.73], [6.032, 9.239, 11.763], [4.727, 2.79, 16.451], [2.027, 9.504, 15.697], [7.089, 3.44, 16.156], [9.28, 5.776, 16.814], [10.478, 8.225, 19.835], [5.258, 7.584, 15.354], [9.208, 8.271, 17.162], [5.74, 4.011, 16.596], [10.254, 1.51, 14.042], [8.362, 6.997, 17.067], [8.835, 0.911, 14.044], [0.739, 7.419, 15.358], [1.437, 6.719, 17.673], [9.757, 7.8, 13.36], [8.783, 10.011, 13.546], [7.696, 6.757, 18.444], [2.275, 2.003, 13.643], [3.079, 7.234, 15.86], [7.316, 7.145, 15.993], [1.307, 9.956, 13.807]]}, "run_times": ["melt and quench of 2 cells with the learned potential PET-MAD, 64 runs (168 atoms): 2,026 to 5,715 s each on 4 vCPUs (AMD EPYC, Intel Xeon).", "r²SCAN relaxation in VASP, 127 runs (168 atoms): 1,042 to 12,945 s each on 16 vCPUs (AMD EPYC, Intel Xeon).", "HSE06 single point in VASP, 4 runs (168 atoms): 2,112 to 3,821 s each on 16 vCPUs (AMD EPYC)."]}